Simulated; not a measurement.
{"formula": "Ag2WO4", "space_group": "Fd-3m", "property": "the gap and the moments in a hybrid functional", "method": {"name": "a hybrid functional, starting from the crystal as relaxed in r²SCAN", "program": "dft", "settings": {"hybrid": "r2SCAN0"}, "run_in": "r²SCAN0", "as_run": ["The DFT code calculated the crystal as relaxed in r²SCAN, with no atom moved, in r²SCAN0, which has 25% exact exchange at every range, with the rest of exchange and correlation from r²SCAN."], "in_general": "Bands and any moments are made self-consistent in the hybrid from the ground state's magnetic order, with atoms held and without spin–orbit coupling. The less a crystal screens, the more exact exchange it needs. In our tests against 125 nonmagnetic solids' measured gaps, HSE06 was mostly nearer where PBE0 gave under 5 eV, which averaged 0.5 too wide. PBE0 was nearer above. Beyond 6.5 eV both fell short. The DFT code gives the levels and the moments, and our own scripts find the band edges among them."}, "notes": ["The DFT code calculated the crystal as relaxed in r²SCAN, with no atom moved, in r²SCAN0, which has 25% exact exchange at every range, with the rest of exchange and correlation from r²SCAN."], "structure": {"origin_choice": 2, "cell": {"a": 9.345}, "sites": [["Ag", "16c", 0, 0, 0], ["W", "8b", 0.375, 0.375, 0.375], ["O", "32e", 0.2646, 0.2646, 0.2646]], "relaxed_in": "r²SCAN", "starting_structure": "a calculated one from the Open Quantum Materials Database"}, "values": {"band_gap_by_r²SCAN0_in_eV": 4.36}, "notes_on_the_results": {"notes": ["Band gap (r²SCAN0): 4.36 eV, direct, at Γ. r²SCAN's own gap is 2.11 eV, and direct."]}, "run_times": {"this_calculation": ["r²SCAN0 single point (14 atoms, 4×4×4 k-mesh): 21 s on 16 vCPUs (Intel Xeon)."]}}